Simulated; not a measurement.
{"formula": "Co2B", "space_group": "Pnma", "property": "magnetic moments under pressure", "method": {"name": "r²SCAN, from cells of slightly less and more volume with the shape and atoms relaxed, at 0 K", "program": "dft", "known_error": "In our tests of r²SCAN on three strongly magnetic metals, the net moment's fall with pressure was within 12% of the measured one in two of them, but three times too small in YFe₂, and in 29 crystals whose d ln m/d ln V was 1 or more, another meta-GGA found no magnetic order in half, and typically differed by a factor of two in the rest."}, "notes": ["The remaining notes are on the crystal's structure and ground state.", "r²SCAN puts the magnetic metals Cr, Fe and Co too low in energy beside many of their compounds, so one that has been made can seem unstable, most of all where that element is among its competing phases.", "r²SCAN can give a metal moments that are too large, or that the real one lacks, and can choose the wrong order."], "caution": "Some of these results are doubtful; see the notes after them.", "structure": {"cell": {"a": 5.15, "b": 3.302, "c": 6.127}, "sites": [["Co", "4c", 0.02, 0.25, 0.1723], ["Co", "4c", 0.1489, 0.25, 0.5659], ["B", "4c", 0.2534, 0.25, 0.8847]], "relaxed_in": "r²SCAN", "starting_structure": "a calculated one from the Alexandria database"}, "values": {"log_moment_slope_with_log_volume": 2.4, "hydrostatic_bulk_modulus_GPa": 246}, "ground_state": {"method": "r²SCAN", "program": "dft", "energy_above_hull_meV_per_atom": 104, "magnetic_order": "ferromagnetic"}, "notes_on_the_results": {"notes": ["With 2% less and more volume (steps of 0.02 in ln V), and the shape and atoms relaxed, in the same magnetic order, the pressure changes by +5.10 and −4.74 GPa, which is a bulk modulus of 246 GPa. Each 1% of volume changes a by 0.25%, b by 0.39% and c by 0.35%.", "The integral of the spin density's size, which is 0.88 μB per atom, changes by −5.23% when squeezed and by +4.37% when stretched, so d ln m/d ln V is 2.40. The net moment changes by −0.123 and +0.101 μB per formula unit.", "Its elastic constants didn't settle whether the structure is mechanically stable, and these results are for it with its symmetry kept.", "The remaining notes are on the crystal's structure and ground state.", "Another structure of this formula, a measured one (COD 1511063) in space group I4/mcm, lies 95 meV per atom below the crystal."]}, "run_times": {"this_property": ["r²SCAN relaxation in a fixed cell, 8 runs (12 atoms, 840 k-points, spin-polarised): from 25 s (3 steps) to 38 s (4 steps) on 16 vCPUs (AMD EPYC), summing to 4.1 min."]}}